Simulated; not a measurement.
{"formula": "Ti5VPd4", "space_group": "P4/mmm", "property": "Bader charges", "method": {"name": "r²SCAN, with Bader's analysis of the density", "program": "our DFT code", "known_error": "In our tests on over 100 crystals, our DFT code's and VASP's mean charges of an element differed by 0.01 e in the median, and by about 0.3 e at most, in perchlorates, where our DFT code's match a calculation with all the electrons."}, "notes": ["Sites are numbered by element in the order of the structure's list, and are given only where an element's atoms differ by 0.05 e or more.", "A Bader charge is not an oxidation state: in a salt it's usually smaller, and in an alloy it also counts how the atoms share the space.", "Our own script averages the atoms' charges, and gives any maximum of the density on a bond between two like atoms of a non-metal or metalloid to those atoms.", "Electrons between the atoms, as in an electride, count as an atom's unless the density has a maximum there.", "The remaining notes are on the crystal's structure and ground state.", "r²SCAN can give a metal moments that are too large, or that the real one lacks, and can choose the wrong order."], "caution": "The crystal's structure or ground state is in some doubt; see the notes after the results.", "values": {"mean_charges_e": {"Ti": 1.15, "V": -0.65, "Pd": -1.28}, "charges_of_unlike_sites_e": {"Ti1": 1.29, "Ti2": 1.29, "Ti3": 0.95}, "mean_basin_volumes_Å3": {"Ti": 11.1, "V": 16.6, "Pd": 20.5}}, "structure": {"cell": {"a": 2.903, "c": 18.301}, "sites": [["Ti", "1a", 0, 0, 0], ["Ti", "2g", 0, 0, 0.2048], ["Ti", "2g", 0, 0, 0.4074], ["V", "1d", 0.5, 0.5, 0.5], ["Pd", "2h", 0.5, 0.5, 0.1013], ["Pd", "2h", 0.5, 0.5, 0.3086]], "relaxed_in": "r²SCAN", "starting_structure": "a calculated one from the Alexandria database"}, "ground_state": {"method": "r²SCAN", "program": "our DFT code", "energy_above_hull_meV_per_atom": 39, "magnetic_order": "ferrimagnetic", "kind_of_order_is_decided_in_this_method": false}, "notes_on_the_results": {"notes": ["The remaining notes are on the crystal's structure and ground state.", "The magnetic order is undecided, since the lowest states are too close to rank with confidence."]}, "run_times": {"this_property": ["Our DFT code, r²SCAN single point with Bader charges (10 atoms, 576 k-points, spin-polarised): 2.1 min on 4 vCPUs (AMD EPYC)."]}}